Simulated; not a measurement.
{"formula": "CsNaTe", "space_group": "P4/nmm", "property": "Bader charges", "method": {"name": "r²SCAN+rVV10, with Bader's analysis of the density", "program": "our DFT code", "known_error": "In our tests on over 100 crystals, our DFT code's and VASP's mean charges of an element differed by 0.01 e in the median, and by about 0.3 e at most, in perchlorates, where our DFT code's match a calculation with all the electrons."}, "notes": ["A Bader charge is not an oxidation state: in a salt it's usually smaller, and in an alloy it also counts how the atoms share the space.", "Our own script averages the atoms' charges, and gives any maximum of the density on a bond between two like atoms of a non-metal or metalloid to those atoms.", "The values leave out spin–orbit coupling.", "The remaining notes are on the crystal's structure and ground state.", "The gap in r²SCAN+rVV10 is typically 20 to 30% too narrow, by our tests.", "With spin–orbit coupling a gap in r²SCAN+rVV10 is usually too narrow, so it needn't be nearer the real one than the gap without."], "caution": "The crystal's structure or ground state is in some doubt; see the notes after the results.", "values": {"mean_charges_e": {"Cs": 0.73, "Na": 0.81, "Te": -1.55}, "mean_basin_volumes_Å3": {"Cs": 42.8, "Na": 10.7, "Te": 63.6}}, "structure": {"origin_choice": 2, "cell": {"a": 5.278, "c": 8.508}, "sites": [["Cs", "2c", 0.25, 0.25, 0.3449], ["Na", "2a", 0.75, 0.25, 0], ["Te", "2c", 0.25, 0.25, 0.7998]], "relaxed_in": "r²SCAN+rVV10", "starting_structure": "a calculated one from the Materials Project"}, "ground_state": {"method": "r²SCAN+rVV10", "program": "our DFT code", "energy_above_hull_meV_per_atom": 0, "magnetic_order": "none"}, "notes_on_the_results": {"notes": ["The remaining notes are on the crystal's structure and ground state.", "Learned potentials relaxed some other structures of this formula and put them higher, and DFT didn't calculate them, so one may still be lower."]}, "run_times": {"this_property": ["Our DFT code, r²SCAN+rVV10 single point with Bader charges (6 atoms, 150 k-points): 10 s on 4 vCPUs (AMD EPYC)."]}}